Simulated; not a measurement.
{"formula": "CaVP4O12", "space_group": "C2/c", "property": "refractive index and optical absorption", "method": {"name": "r²SCAN+U by independent particles, moved to HSE06's gap, without excitons, local fields, phonons or spin–orbit coupling", "program": "dft", "known_error": "We have no test on magnets, and in our tests on 54 other crystals with direct gaps over 1.2 eV, it missed the refractive index measured below the gap by 3% on average."}, "notes": ["In a magnet one shift for all transitions is crude, and those within an ion's own shell, which colour many such crystals, are missing.", "The onsets share the error of HSE06's gap. In our tests on seven magnetic oxides of Ti or V, HSE06's gap was 0.9 to 2.2 eV wider than the measured one.", "The remaining notes are on the crystal's structure and ground state.", "In our tests on oxides, the gap in r²SCAN with a U missed measured ones by 0.5 eV on average, and was about as often too wide as too narrow.", "r²SCAN+U can choose the wrong magnetic order, or give one to a crystal that really has none."], "caution": "Some of these results are doubtful; see the notes after them.", "structure": {"cell": {"a": 12.286, "b": 8.726, "c": 10.083, "beta": 118.83}, "sites": [["Ca", "4e", 0, 0.5491, 0.25], ["V", "4c", 0.25, 0.25, 0], ["P", "8f", 0.0045, 0.2214, 0.4721], ["P", "8f", 0.1908, 0.0034, 0.6947], ["O", "8f", 0.0379, 0.3607, 0.4178], ["O", "8f", 0.0534, 0.2394, 0.9265], ["O", "8f", 0.0841, 0.1164, 0.1703], ["O", "8f", 0.1256, 0.1168, 0.5534], ["O", "8f", 0.2119, 0.4198, 0.8276], ["O", "8f", 0.2311, 0.0834, 0.8393]], "relaxed_in": "r²SCAN+U (U = 1 eV on V)", "starting_structure": "a calculated one from the Materials Project"}, "values": {"refractive_index_at_long_wavelengths": 1.6, "electronic_permittivity": 2.56, "refractive_index_at_589_nm": 1.61, "refractive_index_at_589_nm_by_polarisation": {"nearly perpendicular to the bc plane": 1.6, "along b": 1.61, "at 8° from c": 1.62}, "birefringence_at_long_wavelengths": 0.019, "birefringence_at_589_nm": 0.02, "abbe_number": 69, "onset_of_direct_absorption_at_1_per_μm_eV": 4.8, "onset_above_band_gap_eV": 0.85, "onset_of_direct_absorption_at_10_per_μm_eV": 8.58, "direct_absorption_at_589_nm_per_μm": 0, "efficiency_of_an_ideal_solar_cell_0.5_μm_thick_by_direct_absorption_percent": 0.0}, "ground_state": {"method": "r²SCAN+U", "program": "dft", "energy_above_hull_meV_per_atom": 10, "magnetic_order": "ferromagnetic", "kind_of_order_is_decided_in_this_method": false}, "notes_on_the_results": {"notes": ["Every transition is moved up by 0.96 eV, which makes the least direct gap 3.95 eV, as in HSE06. That is also its band gap.", "The transition across r²SCAN+U's least direct gap, at Γ, is forbidden or nearly so: its Kane energy 2|p|²/m is under 0.01 eV. No transition at that point up to 3.0 eV higher has a mean Kane energy of 1 eV.", "Direct absorption that is under 1 per μm, but can still matter in a thick piece, begins at the least direct gap of 3.95 eV.", "Some polarisation reaches 1 per μm at 4.71 eV, but from 5.09 to 5.85 eV none does, and only at 5.96 eV do they all. The first polarisation lies at 3° from c and the last at 10° from a, 75° apart. In between, the strongest absorption falls back to 0.22 per μm, at 5.64 eV.", "Up to 11 eV, the mean ε₂, smoothed by 0.1 eV, has peaks of 0.33 at 6.4 eV and 2.3 at 9.8 eV.", "A weaker band lies below the main absorption, and the onset at 1 per μm may be either's.", "The remaining notes are on the crystal's structure and ground state.", "The magnetic order is undecided, since the lowest states are too close to rank with confidence.", "The gap depends on the order: in r²SCAN+U and on the same k-points, another state, with opposed spins and no net moment, has a gap that is 0.15 eV wider."]}, "run_times": {"this_property": ["HSE06 single point with band energies (36 atoms, 16 k-points, bands at 4 k-points, spin-polarised): 77 s on 16 vCPUs (AMD EPYC).", "r²SCAN+U single point with independent-particle optics (36 atoms, 84 k-points, 42-point k-mesh for the optics, 242 bands, k·p interpolation between the k-points, spin-polarised): 86 s on 16 vCPUs (AMD EPYC).", "r²SCAN+U single point with independent-particle optics (36 atoms, 84 k-points, 1 k-point for the optics, 76 empty bands, spin-polarised): 82 s on 16 vCPUs (AMD EPYC).", "Together these used 65 vCPU-minutes."]}}